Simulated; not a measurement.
{"step": "C2* → 2 C*", "face": "NiAl(110)", "about": "Part of a network of reactions for the thermal atomic layer deposition of NiAl on itself. The slab was cut from the crystal at rev-vdW-DF2's lattice (a = 2.881 Å), and is 6.2 Å thick, with its lowest 50% of atoms held and Al and Ni outermost. In rev-vdW-DF2 it had the lowest surface energy of 8 endings of 5 low-index faces that aren't polar, each in its smallest cell, at chemical potentials midway between those of the film's equilibria with its two neighbouring solids. In rev-vdW-DF2's tests of this slab with Cl, CO and an adatom, a finer k-mesh than the energies' moved an energy of adsorption by up to 0.02 eV (1.2%), a wider cell (where the site was the same) by 0.01 eV (1.1%), and more held layers by 0.04 eV (2.9%), where the percentages are of those energies' mean size.", "method": "Plane-wave PAW DFT in our DFT code. rev-vdW-DF2 made the structures and vibrations, from starts that learned potentials proposed, and r²SCAN+rVV10, optB88-vdW and RPBE are single points on those structures. optB88-vdW is close kin to rev-vdW-DF2, so their agreement shows little, and RPBE has no dispersion, so it binds large fragments too weakly. A star marks what is adsorbed. Each fragment is alone in its cell on a clean face, where a film that grows is crowded and rough. Energies are electronic, with no zero-point energy unless they say so. The slab is Al32Ni32, with its lowest 32 atoms held, in a cell of 0.94 nm² by 20 Å, with a dipole correction. Its k-mesh is 2×2 shifted for structures and 3×3 for energies, which are extrapolated from a Gaussian smearing of 0.2 eV. Each energy had a search for lower electronic states. rev-vdW-DF2's also tested for a magnet, and the other methods have spin only where it found one. Wavenumbers are with the slab held still, so by the reduced mass the stretch of a bond to one of its atoms is too low, by up to about half where that atom is much the lighter. Reactants and products are each at their lowest found, and apart, from runs that aren't among those timed here. Atoms count as bonded within 1.22 times the sum of their covalent radii plus 0.1 Å, and hollows of different stacking aren't told apart.", "search": "The learned potential PET-MAD began 18 scans and 40 guesses with the bonds half made, and refined the lowest, which it also tried at 24 other places. Another learned potential climbed from 32 copies of the lowest tops. DFT tried 1 of the lowest paths, and a lower one may exist. Moves between sites and conformers are taken to be faster than the step. One calculator jumped between all these structures, which is the likely cause of any warning on its trajectory's energy.", "known_errors": ["Against 15 barriers of small molecules on Ru, Rh, Ir and NiAl, derived from measurements (three are those of functionals that match molecular beams, one of them RPBE), the mean absolute error was 0.41 eV (46% of the mean size) in rev-vdW-DF2, 0.50 (55%) in r²SCAN+rVV10, 0.35 (39%) in optB88-vdW and 0.16 (18%) in RPBE. On average rev-vdW-DF2 put the 7 from the gas 0.56 eV (77%) too low, the 5 splittings on the surface 0.29 eV (31%) too low and the 3 recombinations 0.28 eV (22%) too high. In rev-vdW-DF2, 29 differences between them of over 0.2 eV (0.87 on average) were 58% off, and 86% had the right sign. So rev-vdW-DF2 missed our pass mark (0.2 eV and 25%, with differences under 50% off and 85% right in sign). RPBE met it. Trends between faces are barely tested. No measured case had a halogen, a precursor or a large ligand, or was on Mo or a silicide.", "No measured case had B, Si, P, a bare cluster or a C–C scission, and the error in an energy of formation grows with each atom.", "A random 162 steps were searched again on PET-MAD alone, about three times as hard and from another seed. In rev-vdW-DF2 its top was over 0.1 eV lower (about 14% of a typical barrier) in 24, and that much higher in 11. Only 10 of the lower ones were converged saddles that lead to the products, and those were at most 0.5 eV lower.", "As a test of the program alone, VASP made r²SCAN+rVV10 single points on the same structures for 1099 steps of smaller fragments without spin. Its barriers differed from our DFT code's by a mean 0.004 eV (0.6% of their mean size), and by at most 0.03."], "outcome": "The top is a saddle that was converged on DFT's forces, with a negative curvature along its mode. DFT relaxations from its two sides gave the structures before and after it. Those could stop at 0.05 eV/Å, so either may be a shelf and no true minimum.", "top_above_the_reactants_eV": {"rev-vdW-DF2": 1.94, "r²SCAN+rVV10": 2.02, "optB88-vdW": 2.01, "RPBE": 2.13, "range": "0.19 eV, 9% of their mean size (0.08 eV without RPBE)"}, "reaction_energy_eV": {"rev-vdW-DF2": 0.28, "r²SCAN+rVV10": 0.2, "optB88-vdW": 0.33, "RPBE": 0.38, "range": "0.18 eV, 61% of their mean size (0.13 eV without RPBE)", "signs": "agree"}, "rates": {"about": "By transition-state theory, at kT/h over the highest in free energy of the top and the two sides, with no tunnelling, diffusion or count of equivalent paths. Where two fragments meet, a constant is per site, and is to be multiplied by both coverages. The adsorbate's atoms vibrate harmonically on a rigid slab, with imaginary modes and those under 50 cm⁻¹ raised to that, which understates the entropy of what is loosely bound.", "°C": [200, 300, 400], "forward": {"rev-vdW-DF2_zero_point_change_to_the_top_eV": -0.06, "rev-vdW-DF2_prefactor_over_the_top_at_300_°C_per_s": "6.8e+12", "log10_rate_constant_per_s": {"rev-vdW-DF2": [-7.2, -3.7, -1.2], "r²SCAN+rVV10": [-8.0, -4.3, -1.7], "optB88-vdW": [-8.0, -4.3, -1.7], "RPBE": [-9.2, -5.4, -2.6], "range": [2.0, 1.7, 1.4], "range_without_RPBE": [0.8, 0.6, 0.5]}}, "backward": {"rev-vdW-DF2_zero_point_change_to_the_top_eV": -0.04, "rev-vdW-DF2_prefactor_over_the_top_at_300_°C_per_s": "1.1e+13", "log10_rate_constant_per_s": {"rev-vdW-DF2": [-4.2, -1.1, 1.0], "r²SCAN+rVV10": [-5.9, -2.5, -0.2], "optB88-vdW": [-4.5, -1.4, 0.8], "RPBE": [-5.2, -1.9, 0.3], "range": [1.7, 1.4, 1.2], "range_without_RPBE": [1.7, 1.4, 1.2]}}}, "in_rev-vdW-DF2": {"apart": {"C2*": "C to 1 Al and 2 Ni (×2)", "C*": "C to 3 Al and 2 Ni"}, "along_the_path": {"before": {"eV_against_the_top_on_the_structures_mesh": -0.62, "parting_C1–C2_Å": 1.4, "bonded": "C to 2 Al and 3 Ni; C to 2 Al and 2 Ni"}, "top": {"eV_against_the_top_on_the_structures_mesh": 0.0, "parting_C1–C2_Å": 2.0, "bonded": "C to 2 Al and 3 Ni; C to 3 Al and 2 Ni"}, "after": {"eV_against_the_top_on_the_structures_mesh": -0.44, "parting_C1–C2_Å": 2.75, "bonded": "C to 2 Al and 3 Ni; C to 3 Al and 2 Ni"}}, "at_the_top": {"bonds_to_the_slab_Å": {"C1–Al(s)": [1.95, 1.95], "C1–Ni(s)": [1.96, 2.02, 2.03], "C2–Ni(s)": [1.83, 1.84], "C2–Al(s)": [2.08, 2.17, 2.32]}, "bader_charge_e": -3.01, "bader_charges_e": {"C1": -1.56, "C2": -1.44}, "work_function_eV": {"clean": 4.89, "with_it": 4.68}, "d_band_centre_of_the_bonded_atoms_when_clean_eV": -1.62, "largest_move_of_a_slab_atom_Å": 0.73, "wavenumbers_cm-1": "55i 293 297 451 725 737", "structure_Å": "C1 0.00 0.00 -0.02; C2 1.98 0.07 0.29; Ni(s) -0.25 0.02 -2.03; Al(s) -1.31 -1.43 0.13; Al(s) 0.75 1.73 0.45; Ni(s) 1.21 -1.54 -0.09; Ni(s) -1.67 1.13 -0.11; Al(s) 2.21 0.06 -2.02; Al(s) 3.77 -1.13 0.05; Ni(s) 3.17 1.43 -0.07"}}, "run_times": ["a search for a fragment's poses with the learned potential PET-MAD (66 atoms): 101 s on 16 vCPUs (AMD EPYC).", "a search for a step's saddles with the learned potential PET-MAD (66 atoms): 747 s on 16 vCPUs (AMD EPYC).", "rev-vdW-DF2 search for a saddle and its ends in our DFT code, with the learned potential PET-MAD choosing the steps (66 atoms): 193 s on 16 vCPUs (AMD EPYC).", "rev-vdW-DF2 relaxation of a slab in our DFT code (64 atoms): 23 s on 16 vCPUs (AMD EPYC).", "rev-vdW-DF2 single point on a slab in our DFT code, with a search for lower electronic states, 3 runs (64 to 66 atoms): 11 to 121 s each on 16 vCPUs (AMD EPYC).", "r²SCAN+rVV10 single point on a slab in our DFT code, with a search for lower electronic states, 2 runs (64 to 66 atoms): 55 to 66 s each on 16 vCPUs (AMD EPYC).", "optB88-vdW single point on a slab in our DFT code, with a search for lower electronic states, 2 runs (64 to 66 atoms): 19 to 34 s each on 16 vCPUs (AMD EPYC).", "RPBE single point on a slab in our DFT code, with a search for lower electronic states, 2 runs (64 to 66 atoms): 16 s each on 16 vCPUs (AMD EPYC).", "searches for saddles and their ends with a learned potential, and not DFT (66 atoms): 16 s on one shared H100.", "rev-vdW-DF2 force constants of an adsorbate by finite differences in our DFT code (66 atoms): 88 s on 16 vCPUs (AMD EPYC)."]}